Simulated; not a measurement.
{"property": "migration barrier, by several methods", "host": "ZrO2", "host_structure": "monoclinic", "defect": "interstitial Ru", "charge": 4, "unpaired_electrons": 2, "definition": "The highest point of the lowest path that was found on which the guest can travel without end in at least one direction, counted from the defect's lowest form (a form is a relaxed local minimum), at a fixed charge and spin. As for diffusion in equilibrium, the path needn't pass through that form, though a guest that starts there has to get out of it first. The guest may take a host atom's site while that atom stays beside it (within 3.3 Å for the lowest form, unless the path has a lower one, and about 4.7 Å on the way, or 0.3 Å more in the larger cell). It leaves out the energy to form the defect, and any trapping at others. That path is r²SCAN's, for travel along [1 0 1]. A rough first look in r²SCAN tried the charges +4, +3, +2 and +1. This one was taken as the lowest of those over part of the gap. It needn't be the stable one at a given Fermi level.", "in_every_method": "The structures are r²SCAN's, in fixed supercells on the host's r²SCAN lattice, and the other methods' values are at those. A method shares the doubts of those that it builds on. There is no zero-point, thermal or spin–orbit term, and the two functionals have no added dispersion term. The number of unpaired electrons is held. A charged cell has a uniform background, and no correction, which would nearly cancel in a barrier.", "check_against_measurements": "The only measured barriers of interstitials in oxides were of H, Li and He in TiO₂, SnO₂ and In₂O₃. The methods agreed far better with each other than with those. The search can miss a lower form or path, which no later method would mend, and a measured barrier can include trapping or be along a harder direction.", "methods": [{"method": "r²SCAN", "program": "dft", "how": "Plane-wave PAW DFT, on the host's r²SCAN lattice, with the supercell fixed and all atoms free. Forms were relaxed from many starts and joined by climbing-image elastic bands, in r²SCAN at 420 eV, in 96 sites with one mean-value k-point. The search then went on from its low forms and hops in 240 sites with the Γ point. In all it took 341 relaxations and 291 bands in r²SCAN. r²SCAN's barrier is from single points on the deciding structures, at 520 eV with one mean-value k-point. Those runs were made earlier, and aren't among the times below.", "known_error": "It missed 5 measured barriers in oxides by 0.42 eV on average (at worst 1.16 too low).", "barrier_eV": 2.93}, {"method": "HSE06", "program": "dft", "how": "r²SCAN's value, plus the change from r²SCAN to HSE06 in self-consistent single points, in 96 sites at 520 eV with one mean-value k-point.", "known_error": "It missed 5 measured barriers in oxides by 0.44 eV on average (at worst 1.17 too low).", "barrier_eV": 2.86}, {"method": "RPA+ on r²SCAN's orbitals", "program": "dft", "how": "r²SCAN's value, plus the change from r²SCAN to exact exchange with random-phase correlation and a local short-range correction, evaluated once on r²SCAN's orbitals. That is for the whole cell of 96 sites at 500 eV, without the cores' correlation, at the one k-point (½, ½, 0).", "known_error": "It missed 5 measured barriers in oxides by 0.47 eV on average (at worst 1.16 too low). Another k-point moved its change by up to 0.24 eV in a test with a small gap, and by 0.03 or less in four others.", "barrier_eV": 3.05, "each_run_with_its_scf": ["43.1 minutes on 32 vCPUs, with 33 GiB", "39.1 minutes on 32 vCPUs, with 33 GiB"]}, {"method": "RPA+ on HSE06's orbitals", "program": "dft", "how": "HSE06's value, plus the change from HSE06 to exact exchange with random-phase correlation and a local short-range correction, evaluated once on HSE06's orbitals. That is for the whole cell of 96 sites at 500 eV, without the cores' correlation, at the one k-point (½, ½, 0).", "known_error": "It missed 5 measured barriers in oxides by 0.47 eV on average (at worst 1.16 too low). Other k-points moved its change by up to 0.05 eV in five hops in Si and Ge.", "barrier_eV": 3.08, "each_run_with_its_scf": ["71.5 minutes on 60 vCPUs, with 47 GiB", "70.7 minutes on 60 vCPUs, with 47 GiB"]}, {"method": "CCSD(T) embedded in RPA+", "program": "dft", "how": "The value in RPA+ on HSE06's orbitals, plus the change when coupled cluster with singles, doubles and perturbative triples replaces it for a region around the defect, in the same cell and at the same k-point. It keeps about 8 to 11 virtual natural orbitals for each occupied one, with an MP2 correction for more. The rest of the crystal stays in RPA+.", "known_error": "It missed 5 measured barriers in oxides by 0.46 eV on average (at worst 1.13 too low). A larger region or more virtual orbitals moved it by up to 0.03 eV in five simple closed-shell hops.", "why_null": "It wasn't run, since a region of whole shells, with all the nearest neighbours of the atoms that change, would have over about 33 occupied orbitals, the limit that was set for these machines' memory.", "barrier_eV": null}], "structures": {"about": "r²SCAN's places in the smaller cell, in Å, of the atoms near the change, at the minimum and then at the saddle, where like atoms are paired by nearness. The saddle needn't lie beside the minimum, so the arrows needn't show a single hop, and an atom's periodic image may be nearer to the guest than the place that is shown.", "unit_cell_ang": [[5.154, 0.0, 0.0], [0.0, 5.226, 0.0], [-0.872, 0.0, 5.259]], "supercell_ang": [[-1.744, 0.0, 10.518], [9.436, 0.0, 5.259], [-0.872, 10.451, 5.259]], "atoms": ["Ru 0.00 0.00 0.00 → 1.89 -0.09 1.40", "Zr 3.46 -0.16 1.55 → 4.48 0.05 0.29", "O 1.89 -1.36 2.55 → 1.57 -1.43 2.66", "O 0.12 0.80 1.73 → 0.19 0.77 1.70", "O -0.12 -0.80 -1.73 → -0.08 -0.87 -1.85", "O 1.89 -1.01 -0.01 → 2.37 -1.21 -0.09", "O 5.24 0.83 1.78 → 5.34 0.87 1.81", "O 4.49 -1.78 0.79 → 4.66 -1.85 0.81", "O 2.38 1.37 2.71 → 2.21 1.27 2.81", "O -0.56 -1.70 0.86 → -0.44 -1.73 0.80", "O 0.56 1.70 -0.86 → 0.53 1.80 -0.86", "O 2.91 1.32 0.04 → 2.77 1.25 0.15", "O 5.69 1.83 -0.85 → 5.54 1.57 -0.71", "O 4.99 -0.76 -1.75 → 5.04 -0.78 -1.60", "O -1.88 1.01 0.01 → -2.33 1.22 0.09", "O 4.20 -0.83 3.47 → 4.18 -0.89 3.61", "Zr 1.98 0.29 -1.75 → 1.58 0.25 -1.70", "Zr -1.98 -0.29 1.75 → -1.72 -0.27 1.47", "Zr 1.36 2.53 1.11 → 1.20 2.61 1.08", "Zr 0.82 0.18 3.77 → 0.68 0.22 3.99", "Zr 1.24 -2.85 1.14 → 1.19 -2.99 1.09", "Zr 3.98 -2.45 -1.14 → 3.94 -2.59 -1.16", "Zr -1.36 -2.53 -1.11 → -1.25 -2.41 -1.11", "Zr 6.75 0.22 -1.46 → 7.00 0.23 -1.62", "O -2.91 -1.32 -0.04 → -2.81 -1.32 -0.09", "O 7.44 -1.25 -0.05 → 7.43 -1.23 -0.11", "Zr 6.39 2.42 1.11 → 6.49 2.47 1.12", "Zr 3.95 2.89 -1.11 → 3.91 2.95 -1.15"]}, "run_times": ["r²SCAN single point, in the DFT code, 2 runs (97 atoms): 21 to 23 s each on 16 vCPUs (AMD EPYC).", "HSE06 single point, in the DFT code, 2 runs (97 atoms): 135 to 255 s each on 16 vCPUs (AMD EPYC).", "RPA+ single point on r²SCAN's orbitals, in the DFT code, 2 runs (97 atoms): 2,347 to 2,588 s each on 32 vCPUs (AMD EPYC).", "RPA+ single point on HSE06's orbitals, in the DFT code, 2 runs (97 atoms): 4,245 to 4,289 s each on 60 vCPUs (Intel Xeon)."]}